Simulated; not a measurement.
{"material": "amorphous SiO₂/largely crystalline HfO₂ with an oxide layer of 75% Zr and 25% Ti", "family": "dipole layers between amorphous silica and largely crystalline hafnia", "design": {"dopant": "Zr", "codopant": "Ti", "share": 25}, "added_cations_1e14_per_cm2": {"Ti": 1.81, "Zr": 5.44}, "method": "Learned potentials made this structure. NEP89 quenched the two films, and PET-MAD relaxed them, and then, with every mass set to 25 u, melted the middle of the stack at 5000 K, held it at 3200 K for 4.5 ps, cooled it to 1400 K in 9 ps and then to 100 K, and relaxed it. r²SCAN at 500 eV (PAW, Γ point, dipole correction) then relaxed it for up to 12 steps, towards 0.12 eV/Å. Atoms tagged 0 stayed where the potentials put them, and those tagged 2 moved as one body. The undoped stacks' and crystalline oxides' values were calculated beforehand in the DFT code, with the same PAW files. A threshold shift is the vacuum step of a blank, which is the same stack with a layer of HfO₂, less this stack's.", "check_against_measurements": "This method missed its check: for six elements, differences between mean shifts were 0.32 V off, where 0.25 was allowed and predicting no change gives 0.44. That supports a large change's direction, and not its size. The other quantities are unchecked. Measured with Ti alone, in other stacks: about +0.25 V for 1 nm of its oxide (Maeng et al., Applied Physics Letters 96, 082905, 2010). No measured shift was compared for Zr.", "limits": "There is no silicon channel, gate metal or fixed charge, and the layer was put at the interface by hand. The potentials have no explicit long-range electrostatics. PET-MAD's energies favour large dipoles more than r²SCAN's do, so it probably exaggerates differences between layers. The slab's free faces can set its gap. The melt's height is fixed by an assumed volume for each oxide, which the added thickness mostly repeats.", "note": "This is one small glass. Its step scatters from glass to glass by 0.6 to 1.2 V, depending on the layer, so only the mean of many is a prediction. A state's shares are as the DFT code divides it among the atoms, and another division would give other shares.", "zero_of_the_shifts": "The blank only adds HfO₂ to HfO₂, which should shift nothing, yet its vacuum step lies 0.26 ± 0.05 V from that of the stack with no layer, for an unknown cause. So the zero of these shifts is unsure by about that much, and those from the blank were mostly more negative than the measured ones. This layer's mean shift is negative from the blank and positive from the stack with no layer, so the calculation doesn't show which way it moves a threshold.", "threshold_shift_of_all_cells_V": {"mean": -0.047, "standard_error": 0.061, "cells": 127, "mean_from_the_stack_with_no_layer": 0.218}, "r2SCAN": {"vacuum_step_hafnia_less_silica_eV": -2.578, "slab_gap_eV": 3.664, "highest_filled_state_shares": {"O": 0.96, "Si": 0.03, "Hf": 0.0, "Zr": 0.0, "Ti": 0.02}, "lowest_empty_state_shares": {"O": 0.24, "Si": 0.0, "Hf": 0.04, "Zr": 0.1, "Ti": 0.62}, "threshold_shift_V": 0.933, "largest_force_left_eV_per_angstrom": 0.107, "dopants": {"Ti": {"effective_coordination_number": 4.09, "oxygen_bond_angstrom": 1.852, "share_of_its_oxygens_on_Si": 0.44, "share_of_its_oxygens_on_Hf": 0.33}, "Zr": {"effective_coordination_number": 4.92, "oxygen_bond_angstrom": 2.056, "share_of_its_oxygens_on_Si": 0.23, "share_of_its_oxygens_on_Hf": 0.65}}, "Si_O_Si_bridges": 42, "oxygens_on_one_Si": 12, "O_O_bonds": 0}, "structure_from_the_learned_potentials": {"cell_angstrom": [10.5, 10.5, 29.0], "elements": "O Si Si O O Si Si O O Si O O Si O O O O O Si O O O O O O O O O Si O O Si O O O Si Si O O O Si O O O Si O O Si O O Si Si Si O Si O O O O Si O O Si Si Si O Si Si O O O O O O Hf O Hf Hf O O O O Hf Hf O Hf O O O O O O Hf Hf O O Hf Hf O O Hf O O Hf Hf O O O O Hf Hf O O Hf O O Hf O O O O O Hf O O Hf O Hf O Hf O O O O Hf O O O Hf O O O O Hf O Zr O O Zr O O O O Ti O O Zr Zr O O O O Zr Zr Ti O O O", "tags": "011101000001011010001111010101010000000011110111101000111001010111011001112211222121221112221211221122122221111211211122121212111222221211221121111111111111111111111111", "positions_angstrom": [[0.079, 10.281, 7.596], [0.564, 4.24, 14.364], [7.295, 5.43, 10.846], [0.824, 3.489, 9.744], [1.404, 2.57, 7.393], [6.614, 2.856, 9.067], [5.028, 10.358, 6.961], [2.867, 2.865, 5.282], [10.083, 4.404, 7.616], [9.795, 4.608, 6.005], [2.537, 8.238, 8.365], [7.534, 1.769, 9.877], [1.362, 2.436, 5.771], [8.542, 0.46, 12.037], [3.965, 0.189, 10.694], [9.0, 10.304, 5.437], [8.104, 6.558, 9.983], [5.268, 10.115, 8.54], [1.043, 3.939, 8.192], [8.203, 4.44, 5.653], [8.904, 9.143, 9.322], [5.896, 6.081, 11.35], [1.278, 1.344, 11.579], [0.828, 0.829, 15.513], [4.459, 1.349, 6.657], [6.427, 2.108, 12.157], [0.972, 0.906, 5.381], [4.637, 8.124, 10.34], [0.024, 10.211, 5.959], [1.795, 4.676, 13.402], [4.045, 9.175, 6.428], [3.836, 1.753, 10.169], [6.815, 3.069, 7.437], [0.403, 8.743, 5.438], [2.076, 5.134, 7.798], [9.358, 0.05, 8.649], [3.682, 5.298, 8.019], [0.218, 3.483, 5.244], [10.279, 6.094, 5.555], [7.656, 1.917, 5.318], [4.472, 6.559, 10.798], [4.768, 5.865, 17.813], [8.035, 4.975, 12.221], [2.462, 1.649, 9.343], [0.621, 7.326, 6.178], [3.992, 5.576, 9.586], [3.729, 2.662, 11.482], [5.085, 9.67, 10.104], [6.416, 10.102, 10.919], [2.228, 7.192, 5.967], [9.068, 9.557, 12.702], [4.264, 2.882, 6.128], [7.805, 0.562, 6.182], [8.265, 0.832, 7.728], [7.213, 1.005, 11.29], [5.096, 2.296, 9.311], [6.915, 4.272, 9.779], [6.435, 10.212, 6.178], [4.238, 3.925, 7.386], [3.21, 5.483, 13.382], [4.31, 6.599, 7.266], [0.135, 7.248, 10.143], [3.308, 7.849, 6.976], [0.998, 1.874, 10.07], [1.047, 8.127, 9.064], [10.138, 1.117, 9.597], [7.058, 3.302, 5.866], [9.1, 7.789, 10.291], [3.404, 6.332, 12.016], [5.545, 3.432, 5.249], [0.199, 7.421, 7.762], [1.318, 9.358, 10.15], [9.914, 5.604, 18.072], [6.622, 5.147, 15.046], [4.265, 3.769, 22.23], [0.383, 3.772, 23.704], [8.573, 7.204, 18.303], [5.825, 5.709, 19.602], [5.681, 5.524, 21.747], [3.151, 5.519, 21.942], [2.825, 0.268, 23.753], [7.459, 2.334, 18.626], [6.929, 2.018, 23.331], [0.725, 5.5, 19.633], [8.402, 5.52, 21.942], [6.93, 9.018, 23.331], [4.559, 1.874, 18.227], [9.812, 7.226, 20.098], [3.796, 3.676, 16.323], [8.074, 7.268, 23.754], [5.634, 3.772, 23.702], [5.678, 2.022, 21.745], [4.711, 2.448, 13.14], [1.68, 9.017, 23.332], [7.055, 0.22, 19.93], [7.11, 9.308, 17.896], [1.68, 5.518, 23.333], [4.266, 7.269, 22.232], [1.801, 7.276, 19.96], [1.03, 3.419, 15.696], [1.68, 2.018, 23.33], [0.384, 0.272, 23.704], [7.386, 5.191, 18.517], [9.517, 3.769, 22.23], [9.516, 7.271, 22.231], [0.383, 7.274, 23.707], [0.429, 2.023, 21.747], [9.919, 1.957, 17.875], [2.091, 2.039, 17.898], [3.253, 0.178, 18.33], [8.768, 3.826, 18.087], [3.152, 9.018, 21.942], [8.597, 3.577, 16.109], [7.369, 9.062, 15.781], [8.075, 0.268, 23.753], [1.86, 3.692, 19.846], [8.467, 0.325, 18.42], [4.823, 3.851, 19.924], [2.824, 7.266, 23.755], [3.151, 2.021, 21.941], [9.624, 9.032, 18.256], [8.401, 9.02, 21.942], [5.897, 9.064, 19.581], [2.826, 3.768, 23.756], [9.794, 3.731, 19.982], [9.515, 0.27, 22.229], [4.518, 0.208, 20.105], [5.847, 1.875, 19.688], [1.787, 0.283, 19.779], [4.265, 0.27, 22.23], [5.633, 0.273, 23.703], [0.431, 5.524, 21.748], [8.402, 2.02, 21.941], [5.633, 7.272, 23.706], [0.603, 9.012, 19.626], [0.43, 9.022, 21.746], [4.5, 7.259, 20.085], [5.416, 0.823, 14.157], [6.93, 5.518, 23.332], [5.68, 9.022, 21.748], [8.334, 0.47, 16.317], [9.786, 0.368, 20.061], [8.076, 3.768, 23.755], [0.691, 2.01, 19.57], [7.047, 7.373, 19.7], [3.152, 7.343, 18.47], [3.318, 0.287, 16.296], [3.027, 1.803, 14.155], [4.133, 9.993, 14.591], [4.429, 4.391, 13.667], [2.963, 9.57, 13.02], [9.857, 3.153, 13.868], [10.116, 5.548, 14.584], [2.282, 1.877, 15.749], [8.735, 8.268, 11.778], [1.955, 8.934, 18.049], [4.82, 5.299, 15.736], [9.684, 1.853, 15.646], [2.236, 5.518, 18.149], [8.104, 7.35, 16.398], [3.452, 6.382, 14.733], [5.514, 8.696, 15.257], [8.366, 4.738, 14.177], [3.324, 3.68, 18.301], [1.64, 10.054, 11.853], [8.364, 9.326, 14.114], [4.47, 8.987, 18.165], [0.178, 9.636, 12.823]]}, "structure_after_r2SCAN": {"cell_angstrom": [10.5, 10.5, 29.0], "elements": "O Si Si O O Si Si O O Si O O Si O O O O O Si O O O O O O O O O Si O O Si O O O Si Si O O O Si O O O Si O O Si O O Si Si Si O Si O O O O Si O O Si Si Si O Si Si O O O O O O Hf O Hf Hf O O O O Hf Hf O Hf O O O O O O Hf Hf O O Hf Hf O O Hf O O Hf Hf O O O O Hf Hf O O Hf O O Hf O O O O O Hf O O Hf O Hf O Hf O O O O Hf O O O Hf O O O O Hf O Zr O O Zr O O O O Ti O O Zr Zr O O O O Zr Zr Ti O O O", "tags": "011101000001011010001111010101010000000011110111101000111001010111011001112211222121221112221211221122122221111211211122121212111222221211221121111111111111111111111111", "positions_angstrom": [[0.079, 10.281, 7.596], [0.45, 4.419, 14.25], [7.22, 5.494, 10.793], [0.827, 3.5, 9.746], [1.404, 2.57, 7.393], [6.585, 2.902, 9.052], [5.028, 10.358, 6.961], [2.867, 2.865, 5.282], [10.083, 4.404, 7.616], [9.795, 4.608, 6.005], [2.537, 8.238, 8.365], [7.54, 1.867, 9.879], [1.362, 2.436, 5.771], [8.541, 0.545, 12.021], [3.972, 0.233, 10.698], [9.0, 10.304, 5.437], [8.036, 6.619, 9.944], [5.268, 10.115, 8.54], [1.043, 3.939, 8.192], [8.203, 4.44, 5.653], [8.875, 9.155, 9.304], [5.837, 6.131, 11.356], [1.239, 1.377, 11.584], [0.76, 1.025, 15.418], [4.459, 1.349, 6.657], [6.419, 2.208, 12.152], [0.972, 0.906, 5.381], [4.658, 8.186, 10.326], [0.024, 10.211, 5.959], [1.663, 4.842, 13.27], [4.045, 9.175, 6.428], [3.818, 1.776, 10.146], [6.815, 3.069, 7.437], [0.403, 8.743, 5.438], [2.076, 5.134, 7.798], [9.358, 0.05, 8.649], [3.682, 5.298, 8.019], [0.218, 3.483, 5.244], [10.279, 6.094, 5.555], [7.656, 1.917, 5.318], [4.44, 6.63, 10.757], [4.664, 6.02, 17.709], [7.982, 5.033, 12.145], [2.438, 1.631, 9.344], [0.621, 7.326, 6.178], [3.982, 5.603, 9.58], [3.709, 2.726, 11.435], [5.101, 9.729, 10.105], [6.423, 10.194, 10.917], [2.228, 7.192, 5.967], [9.029, 9.616, 12.657], [4.264, 2.882, 6.128], [7.805, 0.562, 6.182], [8.265, 0.832, 7.728], [7.21, 1.102, 11.281], [5.084, 2.304, 9.293], [6.817, 4.348, 9.729], [6.435, 10.212, 6.178], [4.238, 3.925, 7.386], [3.078, 5.64, 13.281], [4.31, 6.599, 7.266], [0.1, 7.271, 10.139], [3.308, 7.849, 6.976], [0.978, 1.887, 10.064], [1.039, 8.125, 9.054], [10.122, 1.124, 9.6], [7.058, 3.302, 5.866], [9.068, 7.815, 10.271], [3.31, 6.481, 11.924], [5.545, 3.432, 5.249], [0.199, 7.421, 7.762], [1.288, 9.374, 10.131], [9.84, 5.781, 17.944], [6.497, 5.267, 14.966], [4.215, 3.973, 22.104], [0.333, 3.976, 23.578], [8.5, 7.363, 18.188], [5.743, 5.908, 19.469], [5.631, 5.728, 21.621], [3.101, 5.723, 21.816], [2.775, 0.472, 23.626], [7.381, 2.53, 18.51], [6.879, 2.222, 23.204], [0.652, 5.697, 19.503], [8.352, 5.724, 21.816], [6.88, 9.222, 23.204], [4.474, 2.084, 18.117], [9.742, 7.414, 19.975], [3.677, 3.86, 16.218], [8.024, 7.472, 23.628], [5.584, 3.976, 23.576], [5.628, 2.226, 21.619], [4.69, 2.604, 13.088], [1.63, 9.221, 23.206], [6.979, 0.425, 19.826], [6.982, 9.572, 17.769], [1.63, 5.722, 23.206], [4.216, 7.474, 22.105], [1.722, 7.486, 19.837], [0.933, 3.614, 15.585], [1.63, 2.222, 23.204], [0.334, 0.476, 23.577], [7.317, 5.366, 18.428], [9.467, 3.973, 22.104], [9.466, 7.475, 22.104], [0.333, 7.478, 23.58], [0.379, 2.227, 21.62], [9.84, 2.152, 17.75], [2.001, 2.246, 17.796], [3.164, 0.386, 18.223], [8.69, 4.007, 17.958], [3.102, 9.222, 21.816], [8.489, 3.73, 16.0], [7.249, 9.247, 15.692], [8.025, 0.472, 23.627], [1.794, 3.894, 19.738], [8.374, 0.535, 18.299], [4.751, 4.05, 19.822], [2.774, 7.47, 23.629], [3.101, 2.225, 21.815], [9.514, 9.218, 18.146], [8.352, 9.224, 21.816], [5.814, 9.274, 19.449], [2.776, 3.972, 23.63], [9.728, 3.928, 19.86], [9.465, 0.474, 22.103], [4.444, 0.416, 19.984], [5.771, 2.079, 19.565], [1.705, 0.486, 19.673], [4.215, 0.474, 22.103], [5.583, 0.477, 23.577], [0.381, 5.728, 21.622], [8.352, 2.224, 21.814], [5.583, 7.476, 23.58], [0.516, 9.22, 19.489], [0.38, 9.226, 21.62], [4.421, 7.456, 19.96], [5.349, 0.963, 14.133], [6.88, 5.722, 23.206], [5.63, 9.226, 21.621], [8.256, 0.654, 16.193], [9.71, 0.573, 19.934], [8.026, 3.972, 23.628], [0.614, 2.212, 19.441], [6.956, 7.581, 19.541], [3.06, 7.548, 18.346], [3.235, 0.505, 16.21], [2.967, 1.982, 14.059], [4.049, 10.138, 14.543], [4.298, 4.556, 13.58], [2.921, 9.651, 12.986], [9.761, 3.315, 13.763], [9.996, 5.715, 14.496], [2.211, 2.094, 15.635], [8.686, 8.319, 11.75], [1.856, 9.145, 17.929], [4.688, 5.487, 15.608], [9.603, 2.018, 15.512], [2.137, 5.718, 18.036], [7.964, 7.53, 16.314], [3.287, 6.542, 14.632], [5.395, 8.812, 15.207], [8.249, 4.887, 14.102], [3.247, 3.882, 18.2], [1.584, 10.088, 11.825], [8.281, 9.415, 14.049], [4.368, 9.188, 18.053], [0.135, 9.659, 12.81]]}, "run_times": ["melt and quench of 2 cells with the learned potential PET-MAD, 64 runs (168 atoms): 2,771 to 4,837 s each on 4 vCPUs (AMD EPYC, Intel Xeon).", "r²SCAN relaxation, 128 runs (168 atoms): 106 to 725 s each on 16 vCPUs (AMD EPYC, Intel Xeon).", "HSE06 single point, 4 runs (168 atoms): 511 to 561 s each on 16 vCPUs (AMD EPYC)."]}